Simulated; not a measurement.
{"formula": "Ag2Au2In", "space_group": "C2/m", "property": "orbital make-up of the electronic states", "method": {"name": "r²SCAN, with Löwdin's projections of the states", "program": "our DFT code", "known_error": "In our tests on 61 crystals, our DFT code and VASP agreed within 0.05 eV on a centre and 1 point on a share nine times in ten, but another choice of orbitals often changes a share by 10 to 60% of itself, and typically moves a centre by 0.1 eV, or by 0.3 for an early metal's d and 0.7 for a metal's p."}, "notes": ["Our DFT code projects the states on free atoms' orbitals, made orthogonal by Löwdin's method, and our own script averages over energy, so counts and shares are approximate.", "A shell's centre is the mean energy of the middle 80% of its filled states, over all its element's atoms, and its marks are the means around their 10% and 90% points. Its count includes its share of the bonds, so a formally empty shell has one too.", "Energies are from the Fermi level, and states are counted down to −12 eV, or −17 for In 5s and In 5p. A shell may have gaps between its marks, so its centre is a mean and needn't be a level. Weight in a distant band can pull a mark far out, and the centre too.", "Densities of states are of both spins, and are converged to about 5%, except beside narrow peaks and in dips. Those at the Fermi level are averaged over about 0.1 eV, so beside a steep edge they take in its tail.", "These states are calculated without spin–orbit coupling, which would split Au 5d and In 5p."], "caution": "Some of these results are doubtful; see the notes after them.", "structure": {"cell": {"a": 9.295, "b": 4.184, "c": 9.335, "beta": 88.94}, "sites": [["Ag", "4i", 0.0498, 0, 0.3516], ["Ag", "4i", 0.1495, 0, 0.0473], ["Au", "4i", 0.3509, 0, 0.451], ["Au", "4i", 0.4537, 0, 0.1502], ["In", "4i", 0.2478, 0, 0.7476]], "relaxed_in": "r²SCAN", "starting_structure": "a calculated one from the Alexandria database"}, "values": {"filled_shells": {"Ag 4d": {"electrons_per_atom": 9.8, "centre_eV": -4.95, "lower_mark_eV": -6.3, "upper_mark_eV": -3.5}, "Au 5d": {"electrons_per_atom": 9.7, "centre_eV": -4.64, "lower_mark_eV": -6.3, "upper_mark_eV": -3.1}, "In 5s": {"electrons_per_atom": 1.4, "centre_eV": -6.02, "lower_mark_eV": -8.7, "upper_mark_eV": -0.9}, "In 5p": {"electrons_per_atom": 2.5, "centre_eV": -3.8, "lower_mark_eV": -7.0, "upper_mark_eV": -0.6}}, "states_at_the_fermi_level_per_eV_per_atom": 0.26, "mean_states_per_eV_per_atom_in_ranges_from_the_fermi_level": {"−1.5 to 0 eV": 0.29, "−0.3 to 0 eV": 0.28, "0 to 0.3 eV": 0.26, "0 to 1.5 eV": 0.26}, "shares_at_the_fermi_level_percent": {"In 5p": 31, "Au 5d": 11, "In 5s": 11, "Ag 4d": 6, "the rest": 41}, "states_at_the_fermi_level_per_eV_per_atom_of_its_element": {"Ag 4d": 0.041, "Au 5d": 0.073, "In 5s": 0.14, "In 5p": 0.4}}, "ground_state": {"method": "r²SCAN", "program": "our DFT code", "energy_above_hull_meV_per_atom": 26, "magnetic_order": "none"}, "notes_on_the_results": {"notes": ["Within 1.5 eV of the Fermi level the density of states, per eV and atom and averaged over about 0.1 eV, is highest (0.30) at −1.20 eV. Within 1.5 eV of the Fermi level it is lowest (0.23) at +0.75 eV.", "The rest of the states lies in shells that aren't named, such as most elements' outer s, or in no orbital, as between the atoms. At the Fermi level it is so large that the named shells are a poor description. Most metals' empty p shells aren't projected on, so their neighbours' counts and shares take in part of that weight.", "The remaining notes are on the crystal's structure and ground state.", "Another structure of this formula, one from Alexandria in space group C2/c, lies 5 meV per atom below the crystal."]}, "run_times": {"this_property": ["Our DFT code, r²SCAN single point with density of states (10 atoms, 324 k-points, 2,023-point k-mesh for the density of states): 44 s on 16 vCPUs (AMD EPYC)."]}}